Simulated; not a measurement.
{"formula": "SrPb2P2", "space_group": "R-3m", "property": "electric field gradients and quadrupole couplings", "method": {"name": "r²SCAN+rVV10", "program": "dft", "known_error": "In our tests on 74 crystals, 83 quadrupole couplings of various elements lay typically 10% from the measured ones, and within 25% four times in five, though small ones can be far off."}, "notes": ["The gradients are for atoms at rest. Vzz is the tensor's principal value of largest size.", "Spin–orbit coupling is left out, which can move the gradients at and beside Pb. In our tests it moved some heavy elements' by next to nothing, and Bi's in Bi₂Se₃ by over half.", "We haven't compared a gradient at Pb with measurement, so the known error doesn't cover it.", "The remaining notes are on the crystal's structure and ground state.", "The ground state's two gaps alone don't show whether spin–orbit coupling has inverted the bands.", "Without spin–orbit coupling, the gap in r²SCAN+rVV10 of a compound of Pb, Bi or Po can be far wider than the real one, as it is in PbTe and Bi₂Te₃.", "With spin–orbit coupling a gap in r²SCAN+rVV10 is usually too narrow, unless the bands are inverted, so it needn't be nearer the real one than the gap without."], "values": {"sites": {"Sr": {"Vzz_1e21_V_per_m2": 0.0}, "Pb": {"Vzz_1e21_V_per_m2": -12.5, "asymmetry": 0.0}, "P": {"Vzz_1e21_V_per_m2": -2.51, "asymmetry": 0.0}}}, "structure": {"cell": {"a": 4.175, "c": 28.167}, "sites": [["Sr", "3a", 0, 0, 0], ["Pb", "6c", 0, 0, 0.2166], ["P", "6c", 0, 0, 0.4006]], "relaxed_in": "r²SCAN+rVV10", "starting_structure": "a calculated one from the Alexandria database"}, "ground_state": {"method": "r²SCAN+rVV10", "program": "dft", "energy_above_hull_meV_per_atom": 0, "magnetic_order": "none"}, "notes_on_the_results": {"notes": ["At Sr, Vzz is under 0.005 in size, and is counted as zero."]}, "run_times": {"this_property": ["r²SCAN+rVV10 single point with electric field gradients (5 atoms, 338 k-points): 17 s on 4 vCPUs (Intel Xeon)."]}}